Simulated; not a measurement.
{"formula": "KTlTiF6", "space_group": "P312", "property": "effective masses", "method": {"name": "r²SCAN without spin–orbit coupling or phonons, as the bare bands' conductivity masses, averaged over each edge's carriers at 300 K", "program": "The DFT code and BoltzTraP2 26.3.1"}, "notes": ["A carrier's mass is the harmonic mean over directions.", "The distance to the next band is the least at one k-point, among the states within 0.1 eV of the edge.", "A density-of-states mass gives the effective density of states at 300 K, and can lie under the conductivity mass where a band isn't parabolic.", "Spin–orbit coupling on its heavy atoms can change the masses markedly.", "The remaining notes are on the crystal's structure and ground state.", "The gap of a halide in r²SCAN is typically 25 to 35% too narrow, by our tests."], "caution": "Some of these results are doubtful; see the notes after them.", "values": {"electron_mass_mₑ": 24, "electron_masses_by_direction_mₑ": {"in the ab plane": 48, "along c": 12}, "electron_density_of_states_mass_mₑ": 21, "effective_density_of_conduction_states_at_300_K_per_cm3": 2.5e+21, "conduction_bottom_at": "L", "distance_to_the_next_conduction_band_eV": 0.0, "hole_mass_mₑ": 1.5, "hole_masses_by_direction_mₑ": {"in the ab plane": 1.6, "along c": 1.5}, "hole_density_of_states_mass_mₑ": 1.5, "effective_density_of_valence_states_at_300_K_per_cm3": 4.4e+19, "valence_top_at": "A", "distance_to_the_next_valence_band_eV": 1.29}, "structure": {"cell": {"a": 6.212, "c": 5.147}, "sites": [["K", "1a", 0, 0, 0], ["Tl", "1d", "1/3", "2/3", 0.5], ["Ti", "1e", "2/3", "1/3", 0], ["F", "6l", 0.4173, 0.0842, 0.7936]], "relaxed_in": "r²SCAN", "starting_structure": "a calculated one from the Alexandria database"}, "ground_state": {"method": "r²SCAN", "program": "dft", "energy_above_hull_meV_per_atom": 50, "magnetic_order": "none"}, "notes_on_the_results": {"on_the_method": {"known_error": "We have no test on bands as narrow as its electrons', whose masses depend strongly on the functional, and whose real carriers often hop as small polarons, while in our tests the holes' masses of nine semiconductors were 13% off HSE06's."}}, "run_times": {"this_property": ["r²SCAN single point with band energies, 2 runs (9 atoms, 80 k-points): 11 s (bands at 44 k-points) and 11 s (bands at 24 k-points) on 4 vCPUs (Intel Xeon).", "r²SCAN single point with band energies, 3 runs (9 atoms, 80 k-points): from 12 s (bands at 209 k-points) to 13 s (bands at 320 k-points) on 16 vCPUs (Intel Xeon), summing to 37 s.", "BoltzTraP2, band interpolation and Boltzmann transport (9 atoms, 4 bands, 237 irreducible k-points): 4 s on 4 vCPUs (AMD EPYC).", "Together these used 12 vCPU-minutes."]}}